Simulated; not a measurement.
{"what": "the Si 2p and O 1s XPS lines at a defect", "defect": "a dangling bond on Si, backed by two Si and one O", "place": "0.6 Å into the Si from interface 2, the lower (001) face of Si under HfSiO₄", "stack": "HfSiO₄ on Si(001)", "series": ["XPS lines: the dangling bonds of one stack, in a stack of HfSiO₄ on Si(001)"], "model": "The clean cell has 234 atoms and is 10.9 × 10.9 Å in the plane. It repeats 17 Å of Si and 16 Å of amorphous HfSiO₄, with no vacuum. The cell is a periodic stack of 17 Å of Si(001), at its own r²SCAN lattice in the plane, and 16 Å of amorphous HfSiO₄, of about 5.5 g/cm³. The channel's two faces have 24 Si–O and 4 Si–H bonds, and 2 Si–Si between their own atoms. The film has just enough oxygen to close every shell. The learned potentials NEP89 and PET-MAD melted the film and cooled it over about 160 ps, with restraints that kept the faces' chosen bonds, the layers and a small dipole, and kept it from crystallising. It was chosen from several such quenches for a clean gap and a weak field in the channel, in r²SCAN. r²SCAN made and undid 24 defects in it, to let it settle, and relaxed its atoms and its period. A real interface has many local structures, and this is only one model.", "method": "XPS binding energies by ΔSCF in VASP 6.6.1, with plane waves to 420 eV and PAW potentials, in the screened hybrid HSE06, the meta-GGA r²SCAN and the GGA PBEsol, each self-consistent. A binding energy is the total energy with one core electron taken from one atom, less the ground state's, with the atoms held. The valence electrons relax about the hole. The hole is spherical and has no spin, and the other core electrons are frozen, so there are no multiplets, spin–orbit splittings, satellites or widths. The structures were relaxed beforehand in our DFT code's HSE06. The runs have the one k-point (¼, ¼, ¼). The electron leaves the cell, and the hole's periodic images are removed by this study's own solution of Komsa and Pasquarello's model, with the layers' calculated optical permittivities. That leaves a lone hole at its nearest interface, with the thick layer on each side going on for ever, and with any layer of under 8.5 Å between them as it is. No layer has free carriers. The defect has the lowest form that a search found near its site, from starts that were built by rule or proposed by learned potentials. It's named as it was built, and its bonds show what it became. Only a few of the added and near atoms have a hole. Most near ones were picked for a bond to an added atom or for the largest change of their potential in our DFT code, so they aren't typical. Each charge has the spin that a search for lower electronic states found in our DFT code, and keeps it with the hole. Of the charges that stayed at the defect, those given are up to three that HSE06 has lowest as the Fermi level crosses the gap of Si, with the one at its top, and the neutral one of a bare O vacancy. None under −4 was tried, and those over +4 only for some impurities and added protons. The defect's own images are removed by that model too, with static permittivities, and its cell is lined up with the clean stack at the far atoms. The PAW files are H, Hf_sv_GW, O and Si_GW. VASP's warning from BRMIX comes once, as a charged cell's run starts from neutral atoms' densities, and is harmless there. Where mixing didn't settle, a run went on by direct minimisation, and any error from FEXCP is that first try's.", "known_errors": "Against measurements, this study's HSE06 values (r²SCAN's at metals) were off on average by 0.32 eV (28.4%) in 55 shifts of atoms at interfaces or defects (with the right sign in 50 of the 51 of 0.3 eV or more), 0.33 eV (12.1%) in 16 shifts between layers (with the right sign in 16 of the 16 of 0.3 eV or more) and 0.42 eV (42% of a typical shift of 1 eV) in 38 lines counted from another element's or from a metal's Fermi level. Our marks are 25% with nine right signs in ten for each of the first two groups, and 0.5 eV for the third. By those, the first misses. Without GeO₂'s values, whose miss led us to change Ge's PAW file, the first group was 0.29 eV (26.6%) off, and the first misses. 49 more measured values have no calculated one. A measured peak's assignment to a bonding is itself often inferred, and some were measured on another shell, as Ga's and Ge's 3d. Of the shifts in the first two groups, Si's 36 were 0.20 eV (10.8%) off; O's 12 were 0.50 eV (32.1%) off. As a test of the frozen core, HSE06's shifts between gas molecules were set against all-electron ΔSCF in PySCF: Si 2p was, on average over 5 shifts, 0.26 eV (12%) too large; O 1s was, on average over 15 shifts, 0.02 eV (1%) off. In r²SCAN, a cell of twice the area moved six shifts in three clean stacks by up to 0.04 eV (4% of a shift of 1 eV), and a 4 × 4 mesh of k-points by up to 0.01. A shift between two layers includes this model's interface dipole. Its error can only be judged from the band offsets, which have the functional's own error too. Over this study's defects the size checks average 0.02, 0.03 and 0.07 eV at charges 0, ±1 and ±2 (about 9, 3 and 6% of the initial-state changes), though far-reaching forms have none. At ±3 and ±4, where few have one, the correction for the defect's images averages 0.4 eV (25%). No higher charge has one, so those are the least sure. ", "notes": ["An unpaired electron splits the lines of the atoms that it lies on, and the values are of the mean.", "No value is given where it wasn't run, as r²SCAN's hole had drawn electrons into an empty level. That is so in HSE06 for Si2 in charge +1 and Si2 in charge 0.", "No value is given where the hole pulls an empty level under the filled ones, and draws electrons into it, which sudden photoemission need not do. That is so in r²SCAN and PBEsol for Si2 in charge +1 and Si2 in charge 0, and in PBEsol for O117 in charge +1."], "conventions": "A shift is positive where the binding energy is higher, and counts from a layer's mean line in the clean stack: Si 2p from that of the Si and O 1s from that of the amorphous HfSiO₄. A mean line is that of the layer's regular inner atoms, with their mean initial state and the mean screening of up to three of them. A shift's initial-state part is that of the core's Kohn–Sham level in the ground state, and its final-state part is the rest, which comes from how the hole is screened. Each binding energy is calculated as a difference from the same line in a gas, and put on an absolute scale by the measured Si 2p at 107.3 eV in SiH₄ (as given in Ozaki, arXiv:1607.05544, 2016) and O 1s at 539.9 eV in H₂O (as given in Huang, J. Chem. Theory Comput., 20, 7990, 2024). A shift uses no measured value. The valence edge of Si is its bulk's, at the layer's middle in the clean stack, in each functional's own bands, and a crystal's includes spin–orbit coupling. Its distance from this cell's last filled level is our DFT code's, with r²SCAN's for PBEsol. A measurement from the Fermi level is higher by that level's height over the edge. An IAO charge is an atom's charge in our DFT code's intrinsic atomic orbitals, in HSE06, without the hole. Atoms keep their numbers in the clean stack. A depth counts from the plane that divides two layers, which an interface's own atoms can lie on either side of. Interface 1 is the upper (001) face of Si under HfSiO₄. Interface 2 is the lower (001) face of Si under HfSiO₄. Added atoms follow the last. A change is an atom's binding energy with the defect, less its own in the clean stack. Places in Å count from the defect's centre, with z across the layers. A size check is what a cell of twice the area, relaxed again, would add to a line's initial-state part, going by the potential at that atom in our DFT code's HSE06. The values don't include it.", "mean_lines_of_the_clean_stack": [{"line": "Si 2p", "layer": "Si", "inner_atoms": 71, "of_which_a_hole_counts_in_the_mean": 1, "shift_eV": "the zero", "Si 2p binding energy from the valence edge of Si, eV": {"HSE06": 99.15, "r²SCAN": 99.3, "PBEsol": 99.62}, "standard_deviation_of_their_initial_state_shifts_in_PBEsol_eV": 0.08, "slope_of_the_layer's_initial_state_shifts_along_z_in_PBEsol_eV_per_nm": 0.09, "part of the line that is screening by the other layers, in the continuum model, eV": 0.02}, {"line": "Si 2p", "layer": "amorphous HfSiO₄", "inner_atoms": 17, "of_which_a_hole_counts_in_the_mean": 3, "shift_eV": {"HSE06": 3.39, "r²SCAN": 3.46, "PBEsol": 3.1}, "Si 2p binding energy from the valence edge of Si, eV": {"HSE06": 102.54, "r²SCAN": 102.76, "PBEsol": 102.71}, "standard_deviation_of_their_initial_state_shifts_in_PBEsol_eV": 0.26, "slope_of_the_layer's_initial_state_shifts_along_z_in_PBEsol_eV_per_nm": 0.19, "part of the line that is screening by the other layers, in the continuum model, eV": -0.15}, {"line": "O 1s", "layer": "amorphous HfSiO₄", "inner_atoms": 56, "of_which_a_hole_counts_in_the_mean": 3, "shift_eV": "the zero", "O 1s binding energy from the valence edge of Si, eV": {"HSE06": 531.21, "r²SCAN": 531.48, "PBEsol": 531.69}, "standard_deviation_of_their_initial_state_shifts_in_PBEsol_eV": 0.43, "slope_of_the_layer's_initial_state_shifts_along_z_in_PBEsol_eV_per_nm": 0.19, "part of the line that is screening by the other layers, in the continuum model, eV": -0.12}], "the_same_atoms_in_the_clean_stack": [{"atom": "Si2", "place": "0.7 Å into the Si from interface 2", "bonds_angstrom": {"H120": 1.476, "O117": 1.648, "Si9": 2.318, "Si10": 2.32}, "iao_charge": 0.67, "Si 2p shift, eV": {"HSE06": 0.83, "r²SCAN": 0.88, "PBEsol": 0.73}, "parts_of_PBEsol's_shift_eV": {"initial_state": 0.16, "final_state": 0.57}}, {"atom": "O117", "place": "at interface 2", "bonds_angstrom": {"Si3": 1.644, "Si2": 1.648}, "bond_angles_degrees": [142], "iao_charge": -0.91, "O 1s shift, eV": {"HSE06": -0.36, "r²SCAN": -0.29, "PBEsol": -0.32}, "parts_of_PBEsol's_shift_eV": {"initial_state": 0.23, "final_state": -0.55}}], "with_the_defect": [{"charge": "+1", "net_spin_moment_mu_B": 0, "Fermi levels at which our DFT code's HSE06 has it lowest of the charges that stayed at the defect, in eV over the valence edge of Si where that layer comes nearest, in a gap of 1.13 eV": [0.0, 0.37], "place": "1.0 Å into the Si from interface 2", "broken_bonds_angstrom": {"Hf145–O210": 3.15}, "atoms_with_a_hole": [{"atom": "Si2", "which": "0.0 Å from the defect's centre", "place": "1.0 Å into the Si from interface 2", "bonds_angstrom": {"O117": 1.606, "Si9": 2.272, "Si10": 2.292}, "bond_angles_degrees": [112, 113, 129], "iao_charge": 0.82, "size_check_eV": -0.01}, {"atom": "O117", "which": "1.6 Å from the defect's centre", "place": "0.1 Å into the Si from interface 2", "bonds_angstrom": {"Si2": 1.606, "Si3": 1.677}, "bond_angles_degrees": [135], "iao_charge": -0.87, "O 1s shift, eV": {"HSE06": 0.43, "r²SCAN": 0.31}, "change_eV": {"HSE06": 0.78, "r²SCAN": 0.6}, "size_check_eV": -0.02}], "near_atoms_angstrom": {"Si2": [0.0, 0.0, 0.0], "O117": [-0.94, 0.93, -0.91], "Si9": [-1.12, -1.73, 0.95], "Si10": [1.83, 1.15, 0.77], "Si3": [-1.91, 2.27, -0.63], "Si17": [-2.42, -0.15, 2.16], "Si20": [0.38, 2.41, 2.25], "O210": [0.59, -2.09, -2.88], "Si21": [3.1, -0.35, 2.06], "Si18": [0.38, -3.05, 2.15], "Si25": [-1.02, 1.08, 3.57], "Si1": [-2.74, -2.72, -0.44], "Si14": [-3.69, 1.18, 0.62], "Si11": [-1.01, 3.74, 0.95], "Si7": [2.75, 2.8, -0.72], "O121": [-1.74, 3.03, -2.06], "O148": [1.56, 0.35, -3.83]}, "PBEsol's initial-state changes of the near atoms' lines, with no hole, eV": {"Si2 2p": 1.44, "O117 1s": 0.86, "Si9 2p": 0.73, "Si10 2p": 0.7, "Si3 2p": 0.44, "Si17 2p": 0.55, "Si20 2p": 0.51, "O210 1s": 0.04, "Si21 2p": 0.32, "Si18 2p": 0.33, "Si25 2p": 0.34, "Si1 2p": 0.37, "Si14 2p": 0.31, "Si11 2p": 0.29, "Si7 2p": 0.34, "O121 1s": 0.33, "O148 1s": 0.09}}, {"charge": "0", "net_spin_moment_mu_B": 1, "hirshfeld_spins_in_dft's_HSE06": {"Si2": 0.55}, "Fermi levels at which our DFT code's HSE06 has it lowest of the charges that stayed at the defect, in eV over the valence edge of Si where that layer comes nearest, in a gap of 1.13 eV": [0.37, 1.13], "place": "0.6 Å into the Si from interface 2", "atoms_with_a_hole": [{"atom": "Si2", "which": "0.0 Å from the defect's centre", "place": "0.6 Å into the Si from interface 2", "bonds_angstrom": {"O117": 1.652, "Si9": 2.321, "Si10": 2.326}, "bond_angles_degrees": [106, 106, 116], "iao_charge": 0.51, "size_check_eV": -0.01}, {"atom": "O117", "which": "1.7 Å from the defect's centre", "place": "at interface 2", "bonds_angstrom": {"Si3": 1.647, "Si2": 1.652}, "bond_angles_degrees": [143], "iao_charge": -0.89, "O 1s shift, eV": {"HSE06": -0.45, "r²SCAN": -0.38, "PBEsol": -0.41}, "parts_of_PBEsol's_shift_eV": {"initial_state": 0.31, "final_state": -0.72}, "change_eV": {"HSE06": -0.09, "r²SCAN": -0.09, "PBEsol": -0.09}, "parts_of_PBEsol's_change_eV": {"initial_state": 0.08, "final_state": -0.17}, "size_check_eV": -0.01}], "near_atoms_angstrom": {"Si2": [0.0, 0.0, 0.0], "O117": [-1.09, 1.07, -0.63], "Si9": [-1.24, -1.47, 1.3], "Si10": [1.58, 1.27, 1.14], "Si3": [-2.03, 2.37, -0.26], "O210": [0.49, -2.07, -2.61], "Si17": [-2.58, -0.02, 2.54], "Si20": [0.24, 2.56, 2.64], "O148": [1.41, 0.45, -3.47], "Si21": [2.91, -0.18, 2.41], "Si18": [0.19, -2.87, 2.5], "Si1": [-2.85, -2.54, -0.03], "Si7": [2.56, 2.91, -0.29], "O119": [-2.09, -3.06, -1.34], "O121": [-1.92, 3.2, -1.66], "Si228": [1.27, -1.17, -3.7], "Si14": [-3.84, 1.32, 1.0]}, "PBEsol's initial-state changes of the near atoms' lines, with no hole, eV": {"Si2 2p": 0.22, "O117 1s": 0.08, "Si9 2p": 0.1, "Si10 2p": 0.1, "Si3 2p": 0.03, "O210 1s": -0.11, "Si17 2p": 0.04, "Si20 2p": 0.03, "O148 1s": -0.03, "Si21 2p": -0.01, "Si18 2p": 0.0, "Si1 2p": -0.03, "Si7 2p": -0.02, "O119 1s": -0.05, "O121 1s": 0.04, "Si228 2p": -0.06, "Si14 2p": 0.01}}], "agreement_of_the_functionals_on_the_changes": {"margin": 0.1, "all methods": {"on_each_atom's_sign": {"agree": 1, "disagree": 0, "too_close_to_tell": 1}, "on_each_pair's_order": {"agree": 1, "disagree": 0}}, "r²SCAN against HSE06": {"on_each_atom's_sign": {"agree": 1, "disagree": 0, "too_close_to_tell": 1}, "on_each_pair's_order": {"agree": 1, "disagree": 0}, "mean_difference": -0.09, "mean_absolute_difference_as_percent_of_the_mean_size": 20.7, "mean_absolute_difference_in_changes_between_atoms_as_percent_of_their_mean_size": 20.7}}, "median minutes for one hole on 32 CPUs, with each functional starting from the last one's orbitals": {"PBEsol": 4.9, "r²SCAN": 6.6, "HSE06": 26.6}, "run_times": ["single points of the ground state in VASP, in PBEsol, then r²SCAN, then HSE06, 3 runs (233 to 234 atoms): 2,971 to 4,938 s each on 32 vCPUs (AMD EPYC, Intel Xeon).", "single points with a core hole in VASP, in PBEsol, then r²SCAN, then HSE06, 11 runs (233 to 234 atoms): 1,469 to 5,282 s each on 32 vCPUs (AMD EPYC, Intel Xeon).", "single points with a core hole in VASP, in PBEsol, then r²SCAN, 2 runs (233 atoms): 1,065 to 2,218 s each on 32 vCPUs (AMD EPYC, Intel Xeon).", "single points with a core hole and no empty bands in VASP, from PBEsol's ground state, in PBEsol (233 atoms): 280 s on 32 vCPUs (AMD EPYC)."]}